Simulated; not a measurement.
{"material": "amorphous SiO₂/largely crystalline HfO₂ with an oxide layer of 75% V and 25% Sc", "family": "dipole layers between amorphous silica and largely crystalline hafnia", "design": {"dopant": "V", "codopant": "Sc", "share": 25}, "added_cations_1e14_per_cm2": {"Sc": 1.81, "V": 5.44}, "method": "Learned potentials made this structure. NEP89 quenched the two films, and PET-MAD relaxed them, and then, with every mass set to 25 u, melted the middle of the stack at 5000 K, held it at 3200 K for 4.5 ps, cooled it to 1400 K in 9 ps and then to 100 K, and relaxed it. r²SCAN at 500 eV (PAW, Γ point, dipole correction) then relaxed it for up to 12 steps, towards 0.12 eV/Å. Atoms tagged 0 stayed where the potentials put them, and those tagged 2 moved as one body. The undoped stacks' and crystalline oxides' values were calculated beforehand in the DFT code, with the same PAW files. A threshold shift is the vacuum step of a blank, which is the same stack with a layer of HfO₂, less this stack's.", "check_against_measurements": "This method missed its check: for six elements, differences between mean shifts were 0.32 V off, where 0.25 was allowed and predicting no change gives 0.44. That supports a large change's direction, and not its size. The other quantities are unchecked. Measured with Sc alone, in other stacks: −0.05 V for a whole film of its oxide, with fixed charge taken out (Adachi et al., ECS Transactions 11(4), 157, 2007). No measured shift was compared for V.", "limits": "There is no silicon channel, gate metal or fixed charge, and the layer was put at the interface by hand. The potentials have no explicit long-range electrostatics. PET-MAD's energies favour large dipoles more than r²SCAN's do, so it probably exaggerates differences between layers. The slab's free faces can set its gap. The melt's height is fixed by an assumed volume for each oxide, which the added thickness mostly repeats.", "note": "This is one small glass. Its step scatters from glass to glass by 0.6 to 1.2 V, depending on the layer, so only the mean of many is a prediction. A state's shares are as the DFT code divides it among the atoms, and another division would give other shares.", "zero_of_the_shifts": "The blank only adds HfO₂ to HfO₂, which should shift nothing, yet its vacuum step lies 0.26 ± 0.05 V from that of the stack with no layer, for an unknown cause. So the zero of these shifts is unsure by about that much, and those from the blank were mostly more negative than the measured ones. This layer's mean shift is negative from the blank and positive from the stack with no layer, so the calculation doesn't show which way it moves a threshold.", "threshold_shift_of_all_cells_V": {"mean": -0.127, "standard_error": 0.072, "cells": 121, "mean_from_the_stack_with_no_layer": 0.141}, "r2SCAN": {"vacuum_step_hafnia_less_silica_eV": -0.78, "slab_gap_eV": 1.746, "highest_filled_state_shares": {"O": 0.95, "Si": 0.0, "Hf": 0.05, "V": 0.0, "Sc": 0.0}, "lowest_empty_state_shares": {"O": 0.25, "Si": 0.01, "Hf": 0.0, "V": 0.73, "Sc": 0.01}, "threshold_shift_V": -0.515, "largest_force_left_eV_per_angstrom": 0.105, "dopants": {"Sc": {"effective_coordination_number": 4.03, "oxygen_bond_angstrom": 2.022, "share_of_its_oxygens_on_Si": 0.0, "share_of_its_oxygens_on_Hf": 0.62}, "V": {"effective_coordination_number": 3.83, "oxygen_bond_angstrom": 1.707, "share_of_its_oxygens_on_Si": 0.19, "share_of_its_oxygens_on_Hf": 0.43}}, "Si_O_Si_bridges": 45, "oxygens_on_one_Si": 6, "O_O_bonds": 0}, "structure_from_the_learned_potentials": {"cell_angstrom": [10.5, 10.5, 30.0], "elements": "O O Si O O O O Si O O O Si O O O Si O Si Si O O O O O O O Si O Si Si O O O Si O O Si O Si O Si O O O O Si O O Si O Si O O O O Si O O Si O O Si Si O O Si Si O Si Si O O O O Hf O O O O O O O O O Hf Hf O Hf Hf O O Hf O Hf O O O Hf O Hf Hf O O O O O O Hf Hf O O O Hf Hf O O Hf O Hf O O Hf O O O Hf O O O O Hf Hf O Hf O O O Hf O O O O Hf Hf O V O O Sc O O V O O O V V V V O O O O O O O Sc O O O", "tags": "10001001100001100100101100100110101011111001100111110011100001001111001122121112221222121112211211212121222122111212121122221221111222112111212111111111111111111111111111", "positions_angstrom": [[6.355, 9.099, 10.036], [10.329, 9.98, 5.586], [3.38, 1.358, 6.289], [6.757, 5.049, 8.482], [0.798, 9.239, 10.0], [6.169, 8.656, 5.785], [4.841, 9.188, 7.968], [3.492, 9.4, 11.833], [5.888, 6.143, 12.768], [3.032, 5.545, 5.36], [8.821, 7.913, 5.662], [7.364, 7.682, 6.329], [7.902, 3.769, 6.514], [7.857, 7.079, 10.412], [3.291, 2.052, 10.615], [0.332, 0.782, 6.404], [10.494, 8.426, 7.694], [4.223, 2.069, 9.283], [10.331, 9.633, 8.783], [9.469, 2.91, 8.51], [9.253, 4.919, 10.2], [4.723, 3.605, 9.11], [4.817, 6.015, 10.312], [5.412, 0.962, 9.46], [10.488, 4.592, 6.805], [1.016, 7.548, 5.395], [10.151, 3.678, 9.773], [3.54, 8.05, 6.023], [9.413, 3.357, 6.949], [4.56, 6.459, 11.878], [9.641, 2.028, 13.498], [0.295, 0.471, 8.007], [10.381, 2.665, 10.993], [10.304, 8.426, 6.064], [3.353, 5.536, 12.468], [1.853, 0.997, 5.968], [0.507, 9.298, 11.58], [5.242, 9.924, 15.281], [3.229, 1.783, 12.227], [1.206, 2.672, 17.546], [0.116, 1.695, 12.263], [9.912, 2.078, 6.082], [6.963, 6.157, 6.025], [6.797, 4.53, 10.895], [0.997, 4.439, 9.271], [3.625, 4.202, 6.127], [1.872, 6.428, 7.526], [1.951, 9.165, 12.246], [7.654, 8.358, 9.436], [3.724, 9.615, 10.242], [5.705, 4.77, 9.699], [10.238, 0.173, 11.875], [3.558, 1.579, 7.896], [3.666, 2.724, 5.437], [3.908, 3.006, 13.06], [5.084, 9.861, 9.406], [3.922, 0.324, 12.534], [4.324, 0.111, 5.822], [2.386, 6.914, 6.042], [5.187, 4.408, 6.494], [7.48, 7.823, 7.928], [5.976, 5.946, 14.381], [4.714, 9.126, 6.366], [2.556, 3.998, 7.35], [10.054, 8.118, 12.172], [8.052, 5.575, 10.998], [3.407, 4.44, 13.685], [1.674, 1.744, 12.675], [6.7, 4.818, 6.871], [1.29, 4.928, 7.762], [8.615, 5.769, 12.522], [8.824, 9.5, 9.396], [6.438, 5.787, 24.575], [1.188, 8.541, 22.815], [1.168, 0.746, 20.506], [1.18, 5.813, 22.623], [9.968, 4.501, 20.871], [6.723, 2.626, 17.485], [8.361, 4.515, 18.799], [4.692, 8.543, 22.803], [4.691, 0.568, 22.618], [6.439, 0.537, 24.571], [6.974, 2.061, 20.116], [2.936, 5.788, 24.569], [9.941, 9.661, 23.112], [8.187, 1.824, 24.208], [1.782, 2.508, 20.067], [8.187, 7.073, 24.205], [9.73, 8.406, 19.324], [2.948, 4.723, 20.93], [7.723, 2.669, 15.252], [4.688, 1.826, 24.202], [4.687, 3.291, 22.812], [2.905, 8.685, 19.389], [6.353, 5.132, 20.897], [9.938, 8.226, 24.64], [10.003, 9.849, 20.953], [8.276, 0.607, 20.544], [6.436, 8.228, 24.627], [1.261, 4.371, 16.255], [4.688, 7.078, 24.196], [2.74, 0.376, 16.063], [6.436, 2.978, 24.636], [2.854, 7.297, 20.915], [1.184, 3.289, 22.812], [9.935, 5.784, 24.575], [8.194, 8.538, 22.815], [6.524, 8.999, 19.042], [9.933, 4.408, 23.105], [9.935, 2.976, 24.633], [5.57, 0.228, 18.458], [9.822, 1.741, 19.812], [8.226, 5.701, 20.434], [2.935, 4.409, 23.105], [9.878, 7.023, 20.764], [2.942, 8.227, 24.626], [7.626, 4.305, 16.706], [9.942, 0.535, 24.584], [10.145, 3.532, 18.921], [3.812, 5.662, 18.811], [2.936, 2.977, 24.632], [2.941, 9.66, 23.101], [8.194, 0.562, 22.627], [4.689, 5.813, 22.619], [7.818, 7.431, 19.445], [1.186, 1.824, 24.204], [2.943, 0.536, 24.569], [3.635, 8.426, 17.377], [2.784, 10.012, 20.876], [6.734, 9.762, 20.898], [2.864, 3.772, 18.934], [6.438, 4.409, 23.106], [8.185, 3.284, 22.812], [1.185, 7.075, 24.204], [8.421, 9.947, 18.879], [7.314, 5.262, 14.904], [8.185, 5.812, 22.623], [1.214, 6.112, 20.539], [1.089, 4.954, 18.835], [1.547, 6.403, 16.443], [1.184, 0.566, 22.623], [1.177, 7.695, 19.145], [6.445, 9.66, 23.101], [4.562, 6.141, 20.571], [5.688, 7.369, 15.144], [3.589, 9.402, 15.889], [9.759, 1.169, 16.148], [0.656, 9.132, 16.214], [4.291, 5.965, 16.895], [3.142, 4.242, 16.924], [9.62, 7.398, 17.47], [9.093, 7.23, 13.326], [4.298, 8.034, 12.133], [7.789, 8.089, 13.84], [2.976, 8.487, 14.742], [6.66, 8.997, 15.299], [0.26, 7.537, 16.248], [8.687, 1.395, 14.889], [5.931, 1.891, 18.767], [6.077, 5.418, 17.248], [6.996, 8.798, 16.887], [4.565, 5.073, 14.731], [4.925, 7.959, 19.658], [1.319, 10.232, 18.74], [9.763, 4.192, 16.774], [4.51, 2.7, 19.143], [1.033, 0.658, 16.984], [7.758, 10.398, 14.757], [10.071, 6.919, 14.688], [1.973, 4.263, 14.401]]}, "structure_after_r2SCAN": {"cell_angstrom": [10.5, 10.5, 30.0], "elements": "O O Si O O O O Si O O O Si O O O Si O Si Si O O O O O O O Si O Si Si O O O Si O O Si O Si O Si O O O O Si O O Si O Si O O O O Si O O Si O O Si Si O O Si Si O Si Si O O O O Hf O O O O O O O O O Hf Hf O Hf Hf O O Hf O Hf O O O Hf O Hf Hf O O O O O O Hf Hf O O O Hf Hf O O Hf O Hf O O Hf O O O Hf O O O O Hf Hf O Hf O O O Hf O O O O Hf Hf O V O O Sc O O V O O O V V V V O O O O O O O Sc O O O", "tags": "10001001100001100100101100100110101011111001100111110011100001001111001122121112221222121112211211212121222122111212121122221221111222112111212111111111111111111111111111", "positions_angstrom": [[6.367, 9.092, 10.033], [10.329, 9.98, 5.586], [3.38, 1.358, 6.289], [6.757, 5.049, 8.482], [0.825, 9.265, 9.986], [6.169, 8.656, 5.785], [4.841, 9.188, 7.968], [3.541, 9.403, 11.852], [6.011, 6.189, 12.766], [3.032, 5.545, 5.36], [8.821, 7.913, 5.662], [7.364, 7.682, 6.329], [7.902, 3.769, 6.514], [7.869, 7.069, 10.412], [3.33, 2.042, 10.625], [0.332, 0.782, 6.404], [10.494, 8.426, 7.694], [4.238, 2.064, 9.28], [10.331, 9.633, 8.783], [9.469, 2.91, 8.51], [9.261, 4.909, 10.197], [4.723, 3.605, 9.11], [4.873, 6.031, 10.327], [5.432, 0.959, 9.436], [10.488, 4.592, 6.805], [1.016, 7.548, 5.395], [10.163, 3.673, 9.77], [3.54, 8.05, 6.023], [9.413, 3.357, 6.949], [4.66, 6.483, 11.9], [9.686, 2.078, 13.48], [0.295, 0.471, 8.007], [10.421, 2.651, 10.973], [10.304, 8.426, 6.064], [3.48, 5.545, 12.508], [1.853, 0.997, 5.968], [0.562, 9.306, 11.571], [5.449, 9.962, 15.272], [3.285, 1.799, 12.242], [1.423, 2.808, 17.561], [0.173, 1.716, 12.263], [9.912, 2.078, 6.082], [6.963, 6.157, 6.025], [6.821, 4.517, 10.902], [1.004, 4.443, 9.269], [3.625, 4.202, 6.127], [1.872, 6.428, 7.526], [2.0, 9.14, 12.241], [7.664, 8.348, 9.439], [3.754, 9.625, 10.258], [5.722, 4.764, 9.709], [10.318, 0.183, 11.907], [3.558, 1.579, 7.896], [3.666, 2.724, 5.437], [4.004, 3.005, 13.064], [5.101, 9.858, 9.405], [3.954, 0.332, 12.55], [4.324, 0.111, 5.822], [2.386, 6.914, 6.042], [5.187, 4.408, 6.494], [7.48, 7.823, 7.928], [6.132, 5.966, 14.383], [4.714, 9.126, 6.366], [2.556, 3.998, 7.35], [10.092, 8.121, 12.125], [8.075, 5.572, 11.013], [3.561, 4.447, 13.718], [1.727, 1.798, 12.683], [6.7, 4.818, 6.871], [1.29, 4.928, 7.762], [8.698, 5.778, 12.517], [8.832, 9.49, 9.402], [6.651, 5.954, 24.59], [1.401, 8.708, 22.829], [1.357, 0.915, 20.521], [1.393, 5.98, 22.638], [10.189, 4.646, 20.89], [6.692, 2.854, 17.521], [8.572, 4.601, 18.838], [4.905, 8.71, 22.817], [4.904, 0.734, 22.632], [6.651, 0.704, 24.585], [7.106, 2.136, 20.085], [3.149, 5.955, 24.584], [10.154, 9.828, 23.127], [8.399, 1.99, 24.222], [1.809, 2.746, 20.079], [8.4, 7.239, 24.219], [9.925, 8.529, 19.35], [3.157, 4.88, 20.937], [7.899, 2.684, 15.39], [4.901, 1.992, 24.216], [4.9, 3.458, 22.827], [3.11, 8.864, 19.413], [6.565, 5.27, 20.923], [10.151, 8.392, 24.654], [10.219, 10.004, 20.955], [8.459, 0.736, 20.554], [6.649, 8.395, 24.641], [1.446, 4.522, 16.31], [4.901, 7.244, 24.211], [2.99, 0.501, 16.067], [6.649, 3.145, 24.651], [3.064, 7.447, 20.899], [1.397, 3.455, 22.826], [10.148, 5.95, 24.59], [8.407, 8.704, 22.829], [6.744, 9.102, 19.046], [10.146, 4.574, 23.119], [10.148, 3.143, 24.647], [5.792, 0.296, 18.366], [9.981, 1.847, 19.783], [8.433, 5.815, 20.445], [3.147, 4.576, 23.119], [10.082, 7.155, 20.779], [3.154, 8.394, 24.64], [7.817, 4.409, 16.753], [10.154, 0.702, 24.598], [10.392, 3.647, 18.976], [4.15, 5.709, 18.838], [3.148, 3.144, 24.646], [3.154, 9.827, 23.115], [8.406, 0.729, 22.641], [4.902, 5.979, 22.634], [8.019, 7.541, 19.46], [1.399, 1.991, 24.218], [3.155, 0.703, 24.583], [3.817, 8.52, 17.377], [2.983, 10.184, 20.9], [6.934, 9.885, 20.896], [3.073, 3.913, 18.967], [6.651, 4.576, 23.121], [8.397, 3.451, 22.827], [1.398, 7.241, 24.218], [8.622, 10.063, 18.889], [7.485, 5.29, 14.889], [8.398, 5.979, 22.637], [1.42, 6.269, 20.55], [1.317, 5.126, 18.824], [1.709, 6.568, 16.402], [1.396, 0.732, 22.637], [1.375, 7.878, 19.168], [6.657, 9.827, 23.116], [4.785, 6.302, 20.598], [5.825, 7.379, 15.161], [3.788, 9.499, 15.897], [10.01, 1.23, 16.11], [0.869, 9.267, 16.232], [4.539, 6.108, 16.915], [3.332, 4.412, 16.965], [9.821, 7.528, 17.488], [9.172, 7.249, 13.318], [4.373, 8.053, 12.143], [7.858, 8.125, 13.793], [3.154, 8.61, 14.739], [6.851, 9.017, 15.304], [0.42, 7.686, 16.233], [8.853, 1.434, 14.933], [6.024, 1.96, 18.773], [6.344, 5.618, 17.252], [7.191, 8.788, 16.887], [4.751, 5.059, 14.73], [5.125, 8.1, 19.653], [1.612, 10.434, 18.753], [9.952, 4.302, 16.788], [4.517, 2.573, 19.227], [1.292, 0.813, 16.995], [7.977, 10.4, 14.824], [10.162, 7.043, 14.687], [2.142, 4.307, 14.463]]}, "run_times": ["melt and quench of 2 cells with the learned potential PET-MAD, 64 runs (170 atoms): 3,135 to 6,532 s each on 4 vCPUs (AMD EPYC).", "r²SCAN relaxation, 127 runs (170 atoms): 95 to 1,466 s each on 16 vCPUs (AMD EPYC, Intel Xeon).", "HSE06 single point, 4 runs (170 atoms): 606 to 835 s each on 16 vCPUs (AMD EPYC)."]}